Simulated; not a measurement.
{"formula": "CsRb2CeI8", "space_group": "P2/m", "property": "relaxed structure and formation energy", "method": {"name": "r²SCAN+rVV10", "program": "dft", "known_error": "On compounds with a large volume per atom in our tests, it missed measured formation enthalpies by 0.06 eV per atom and volumes by 1.7% on average. Its competing phases and elements may have used any of our builds. Put on one zero, their energies agreed within 0.13 meV per atom in nine of ten, but about one magnetic run in fifty ended in another state."}, "notes": ["A learned potential took the relaxation's first steps, and DFT finished it. No distortion of lower symmetry was looked for, except any that an order of spins or orbitals brings, so the crystal may be unstable against one.", "The values with spin–orbit coupling rest on a further run, with no atom moved and the spins started along c. All the others leave it out.", "The hull is built from a list of measured and predicted phases of these elements, in the same method. Most of those were relaxed by a learned potential and then loosely by DFT, which in a few left the potential's cell as it was.", "The states at the Fermi level are averaged over about 0.1 eV.", "A label such as I1 counts that element's sites, in the structure's order.", "The formation energy is relative to bcc Cs, bcc Rb, fcc Ce and solid I₂.", "Our list of phases has no other structure of this formula, so none was compared.", "r²SCAN leaves the 4f electron of trivalent Ce at the Fermi level, which can make an insulator a metal. A partly filled 4f shell has several states in r²SCAN, and a calculation can end in one that is up to 0.1 eV per atom above the lowest.", "Without a U, r²SCAN+rVV10 can turn an insulating oxide or halide with moments into a metal.", "r²SCAN+rVV10 can give a metal moments that are too large, or that the real one lacks, and can choose the wrong order."], "caution": "Some of these results are doubtful; see the notes after them.", "values": {"formation_energy_eV_per_atom": -1.438, "energy_above_hull_meV_per_atom": 34, "cohesive_energy_eV_per_atom": 2.97, "band_gap_eV": 0.0, "states_at_fermi_level_per_eV_per_atom": 0.35, "unenhanced_sommerfeld_coefficient_mJ_per_K2_per_mol_of_atoms": 0.83, "density_g_per_cm3": 4.6, "volume_Å3_per_atom": 43.9, "magnetic_order": "ferromagnetic", "kind_of_order_is_decided_in_this_method": false, "net_moment_μB_per_formula_unit": 0.11, "formation_energy_with_spin_orbit_eV_per_atom": -1.431, "band_gap_with_spin_orbit_eV": 0.0, "states_at_fermi_level_with_spin_orbit_per_eV_per_atom": 0.28, "dimensions_of_bonding": 3, "is_polar": false, "nearest_neighbours_Å": {"Ce–I": 3.01, "I–I": 3.24, "Rb–I": 3.58, "Cs–I": 4.02}, "neighbours": {"Cs": "12 I at 4.02 to 4.37 Å [distorted CsI₁₂ icosahedron]", "Rb": "10 I at 3.58 to 4.14 Å", "Ce": "6 I (4 at 3.01 and 2 at 3.05 Å) [CeI₆ octahedron, angles 85 to 95°]", "I1": "1 Ce at 3.05 Å, 2 Cs at 4.02 and 4.07 Å and 2 Rb at 4.14 Å", "I2": "2 I at 3.24 and 3.34 Å, 2 Rb at 3.58 Å and 2 Cs at 4.37 Å", "I3": "1 Ce at 3.01 Å, 3 Rb (1 at 3.69 and 2 at 3.85 Å) and 1 Cs at 4.15 Å"}, "lowest_mixture_of_other_formulas": [{"formula": "Rb2CeI5", "space_group": "Pnma", "share_of_atoms": 0.667, "formation_energy_eV_per_atom": -1.73, "structure_is_from": "the Materials Project"}, {"formula": "CsI3", "space_group": "Pnma", "share_of_atoms": 0.333, "formation_energy_eV_per_atom": -0.954, "structure_is_from": "the Materials Project"}], "energy_above_that_mixture_meV_per_atom": 34}, "structure": {"cell": {"a": 6.585, "b": 8.112, "c": 10.404, "beta": 108.56}, "sites": [["Cs", "1a", 0, 0, 0], ["Rb", "2n", 0.3356, 0.5, 0.6791], ["Ce", "1c", 0, 0, 0.5], ["I", "2m", 0.3759, 0, 0.7625], ["I", "2n", 0.2465, 0.5, 0.0007], ["I", "4o", 0.1855, 0.2588, 0.3624]], "relaxed_in": "r²SCAN+rVV10", "before_relaxation": {"source": "a calculated one from the Alexandria database", "space_group": "P2/m", "cell": {"a": 6.74, "b": 8.394, "c": 10.842, "beta": 107.49}, "sites": [["Cs", "1a", 0, 0, 0], ["Rb", "2n", 0.3354, 0.5, 0.6851], ["Ce", "1c", 0, 0, 0.5], ["I", "2m", 0.362, 0, 0.7496], ["I", "2n", 0.2474, 0.5, 0.0018], ["I", "4o", 0.1866, 0.2563, 0.3721]]}}, "notes_on_the_results": {"notes": ["Another state ties with parallel spins, which are shown by convention.", "The magnetic order is undecided, since the lowest states are too close to rank with confidence."]}, "run_times": {"relaxation_and_ground_state": ["The learned potential PET-MAD, first guess at the structure, which DFT may not use (12 atoms): 15 s on 4 vCPUs (AMD EPYC).", "r²SCAN+rVV10 single point, 2 runs (12 atoms): 10 s (40 k-points, light settings) and 84 s (24 k-points, spin-polarised) on 4 vCPUs.", "r²SCAN+rVV10 single point, 14 runs (spin-polarised, light settings): from 13 s (12 atoms, 48 k-points) to 42 s (12 atoms, 54 k-points) on 16 vCPUs, summing to 5.7 min.", "r²SCAN+rVV10 relaxation, 5 runs (spin-polarised): from 85 s (12 atoms, 72 k-points, 7 steps) to 2.9 min (24 atoms, 81 k-points, 6 steps) on 16 vCPUs, summing to 9.2 min.", "r²SCAN+rVV10 single point with band energies (12 atoms, 162 k-points, bands at 126 k-points, spin-polarised): 83 s on 16 vCPUs (Intel Xeon).", "r²SCAN+rVV10 single point with density of states (12 atoms, 40 k-points, 320-point k-mesh for the density of states, spin-polarised): 51 s on 16 vCPUs (Intel Xeon).", "r²SCAN+rVV10+SOC single point with density of states (12 atoms, 40 k-points, 320-point k-mesh for the density of states): 3.2 min on 16 vCPUs (Intel Xeon).", "Together these used 5.5 vCPU-hours."]}}